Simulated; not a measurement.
{"formula": "K3NbSe4", "space_group": "Pnma", "property": "point defect", "of": {"defect": "Ba on K's site", "site": ["K", "8d", 0.0562, 0.5457, 0.2923]}, "method": {"name": "r²SCAN+rVV10 supercell at one k-point, searched from several starting structures in PBEsol, corrected for its size, and set against HSE06's band edges", "program": "VASP 6.6.1, with our DFT code for the band edges and the permittivity, and pydefect 0.10.1 for the correction"}, "notes": ["Charges from +1 to −1 were calculated, in a supercell of 64 atoms whose images lie 13.6 Å apart. There, at one mean-value k-point, away from Γ, VASP relaxed twelve defect structures with PBEsol, and then, with r²SCAN+rVV10, the best at each charge that the defect held. A relaxation stops, often at its first step in the second functional, once it is predicted to gain under 4 meV more in the first or 8 meV in the second, and that gain is counted. One that runs out of steps may have up to 50 meV left. The size correction (after Kumagai and Oba) uses a static permittivity of 6.9 to 10.8 by axis. Of two sites it is on the one that is lowest at a charge of +1, by 0.21 eV in PBEsol. Its other charges were started only there, and on another site its levels may differ.", "The remaining notes are on the crystal's structure and ground state.", "The gap in r²SCAN+rVV10 is typically 20 to 30% too narrow, by our tests."], "caution": "Some of these results are doubtful; see the notes after them.", "structure": {"cell": {"a": 9.597, "b": 11.005, "c": 9.659}, "sites": [["K", "4c", 0.1298, 0.25, 0.0886], ["K", "8d", 0.0562, 0.5457, 0.2923], ["Nb", "4c", 0.2122, 0.25, 0.5156], ["Se", "4c", 0.19, 0.25, 0.7624], ["Se", "4c", 0.4824, 0.25, 0.0848], ["Se", "8d", 0.1657, 0.5698, 0.9479]], "relaxed_in": "r²SCAN+rVV10", "starting_structure": "a calculated one from the Materials Project"}, "values": {"host_band_gap_eV": 2.66, "stable_charges": [1, 0], "further_charges_may_be_stable": true, "transition_levels": [{"charges": "+1/0", "above_valence_band_eV": 1.98, "below_conduction_band_eV": 0.67, "kind": "electron localised at the defect"}], "formation_energy_with_fermi_level_at_valence_band_top_eV": {"+1": -1.15, "0": 0.84}, "formation_energy_with_fermi_level_in_mid_gap_eV": 0.18, "growth_for_these_energies": {"favours_the_defect": "most", "chemical_potentials_from_elements_at_0_K_eV": {"Ba": -2.97, "K": -1.03}, "in_equilibrium_with": ["solid BaSe from the Materials Project", "solid K₂Se from the Materials Project", "solid KNb₆Se₈ from the Materials Project"]}, "unpaired_electrons": {"+1": 0, "0": 1}, "capture_of_a_carrier": {"charge_before": 0, "captures": "hole", "zero_phonon_line_eV": 1.98, "relaxation_energy_eV": 0.4, "mean_phonon_energy_meV": 23, "huang_rhys_factor": 17.4, "classical_barrier_to_nonradiative_capture_eV": 1.57, "emission_peak_if_radiative_eV": 1.58, "emission_width_at_300_K_eV": 0.35}}, "ground_state": {"method": "r²SCAN+rVV10", "program": "our DFT code", "energy_above_hull_meV_per_atom": 0, "magnetic_order": "none"}, "notes_on_the_results": {"notes": ["Aligned by the mean electrostatic potential, HSE06's valence-band top lies 0.25 eV below r²SCAN+rVV10's, and its conduction-band bottom 0.29 eV above r²SCAN+rVV10's, whose gap is 2.12 eV with the supercell's settings. Unless it is said below, a deep level stays put while those edges move, so its depth changes by that edge's shift.", "At the level (+1/0) the electron is localised on a single Nb (one with 4 Se neighbours). Its energy is taken from the orbital that it fills, in the distorted cell with that orbital empty, since r²SCAN would spread it out, and moves with the conduction-band bottom from r²SCAN to HSE06. It isn't known whether the defect can turn negative, since no starting structure put a second electron into the first one's distortion.", "At a charge of +1, it has 7 Se at 3.31 to 3.53 Å and 1 Nb at 3.89 Å, where K had 7 Se at 3.30 to 3.63 Å, 1 K at 3.87 Å and 1 Nb at 3.89 Å (of which 1 K is now 4.09 Å away). At a charge of 0 the defect has the localised electron. 72% of its orbital is on one Nb. The Nb's 4 bonds to Se, of 2.39 to 2.42 Å, lengthen by between 0.03 and 0.06 Å.", "At a charge of 0 the defect can capture a hole from the valence-band top, which frees 1.98 eV. The atoms then move, by 3.1 amu^½ Å in mass-weighted distance, and give 0.40 eV to phonons, so the emission peaks at 1.58 eV. Of that relaxation, 0.17 eV is the correction for the cell's size, mostly for the ions' polarisation beyond it. The motion and its forces are only those within the cell. By the forces that set off that motion, the phonons' mean energy is 23 meV, and so the Huang–Rhys factor is 17. That makes the band 0.23 eV wide at half its height in the cold, and 0.35 eV at 300 K. The two states' parabolas cross 1.6 eV up, which is the classical barrier to capture without light. Any error in HSE06's gap passes into these energies. Stiff modes rule the phonons' mean energy, so the Huang–Rhys factor is a lower bound. In our tests in GaN, this method's emission peaks were 0.15 to 0.9 eV too low.", "At a charge of −1 the extra electrons spread widely from each of the search's usual starting structures that settled in PBEsol, whose conduction band lies too low. So four distorted starting structures were relaxed again at a k-point where that band lies 0.14 eV higher. None gave a settled structure with those electrons localised in the gap. A DX centre isn't ruled out.", "With the Fermi level less than 1.15 eV above the valence-band top its energy is below zero, so it would form until it had pushed the Fermi level back.", "Only the nearest neighbours are listed, so longer bonds may be left out. HSE06 often makes so wide a gap too narrow, by a few tenths of an eV or, in the widest, by over 2 eV, so levels may lie further from one edge or both than is given, and one just inside the true gap may be missed. The edges' error also passes into the formation energies of charged states, and of those with a shallow or localised carrier."], "on_the_method": {"known_error": "Twenty donors' levels were 0.15 eV from measured ones on average, but the seven deeper than 0.1 eV were 0.4 off and the worst 1.4; formation energies were 0.5 eV off for Schottky and Frenkel pairs, nearly all in halides, and a like calculation of neutral oxygen vacancies was 0.8 eV off."}}, "run_times": {"this_property": ["Our DFT code, r²SCAN single point (32 atoms, 8 k-points): 24 s on 4 vCPUs (AMD EPYC).", "Our DFT code, r²SCAN single point (32 atoms, 36 k-points): 13 s on 16 vCPUs (AMD EPYC).", "Our DFT code, r²SCAN single point with band energies, 2 runs (32 atoms): 9 s (3×3×3 k-mesh, bands at 4 k-points) and 27 s (8 k-points, bands at 46 k-points) on 16 vCPUs (AMD EPYC).", "Our DFT code, r²SCAN single point with band energies (32 atoms, 8 k-points, bands at 4 k-points): 27 s on 4 vCPUs (AMD EPYC).", "Our DFT code, HSE06 single point (32 atoms, 4 k-points): 3.0 min on 32 vCPUs (Intel Xeon).", "Our DFT code, r²SCAN DFPT Γ-point phonons, permittivity and Born charges with their ground state (32 atoms, 3×3×3 k-mesh, further k-points of its own for the field's response): 7.2 min on 16 vCPUs (Intel Xeon).", "pydefect, finite-size charge corrections, 21 runs: 2 to 3 s each on 4 vCPUs (AMD EPYC), summing to 54 s.", "Its runs, timed or not, include those on the perfect crystal, and any on an element, but not those behind its hull of competing phases."]}}